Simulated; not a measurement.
{"formula": "Sc2Fe5CoB2", "space_group": "P4/mbm", "property": "Bader charges", "method": {"name": "r²SCAN, with Bader's analysis of the density", "program": "our DFT code", "known_error": "In our tests on over 100 crystals, our DFT code's and VASP's mean charges of an element differed by 0.01 e in the median, and by about 0.3 e at most, in perchlorates, where our DFT code's match a calculation with all the electrons."}, "notes": ["Sites are numbered by element in the order of the structure's list, and are given only where an element's atoms differ by 0.05 e or more.", "A Bader charge is not an oxidation state: in a salt it's usually smaller, and in an alloy it also counts how the atoms share the space.", "Our own script averages the atoms' charges, and gives any maximum of the density on a bond between two like atoms of a non-metal or metalloid to those atoms.", "Electrons between the atoms, as in an electride, count as an atom's unless the density has a maximum there.", "The remaining notes are on the crystal's structure and ground state.", "r²SCAN puts the magnetic metals Cr, Fe and Co too low in energy beside many of their compounds, so one that has been made can seem unstable, most of all where that element is among its competing phases.", "r²SCAN can give a metal moments that are too large, or that the real one lacks, and can choose the wrong order."], "structure": {"cell": {"a": 8.685, "c": 3.082}, "sites": [["Sc", "4g", 0.1713, 0.6713, 0], ["Fe", "2c", 0, 0.5, 0.5], ["Fe", "8j", 0.066, 0.2107, 0.5], ["Co", "2a", 0, 0, 0], ["B", "4g", 0.377, 0.877, 0]], "relaxed_in": "r²SCAN", "starting_structure": "a calculated one from the Alexandria database"}, "values": {"mean_charges_e": {"Sc": 1.49, "Fe": -0.11, "Co": -0.44, "B": -0.98}, "charges_of_unlike_sites_e": {"Fe1": -0.16, "Fe2": -0.1}, "mean_basin_volumes_Å3": {"Sc": 9.7, "Fe": 12.6, "Co": 13.6, "B": 10.1}}, "ground_state": {"method": "r²SCAN", "program": "our DFT code", "energy_above_hull_meV_per_atom": 177, "magnetic_order": "ferromagnetic"}, "run_times": {"this_property": ["Our DFT code, r²SCAN single point with Bader charges (20 atoms, 352 k-points, spin-polarised): 64 s on 16 vCPUs (Intel Xeon)."]}}